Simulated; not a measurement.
{"formula": "BiScCr2O6", "space_group": "R3", "property": "electric field gradients and quadrupole couplings", "method": {"name": "r²SCAN+U (U = 1 eV on Cr)", "program": "dft", "known_error": "In our tests on 74 crystals, none a known magnet or with a U, 83 quadrupole couplings lay typically 10% from the measured ones, but small ones can be far off, and in four salts with nearly degenerate d orbitals Fe's Mössbauer splittings were mostly 1.6 to 3 times too large."}, "notes": ["The gradients are for atoms at rest. Vzz is the tensor's principal value of largest size. A coupling is the size of eQVzz/h, for the isotope's tabulated quadrupole moment Q (Stone, IAEA, INDC(NDS)-0833, 2021, and for Bi arXiv:2503.19488). A site's number counts its element's sites in the structure's order. The gradients are calculated with harder PAW data than usual, which can change the gradients at elements other than Bi by about a tenth.", "Spin–orbit coupling is left out, which can move the gradients at and beside Bi. In our tests it moved some heavy elements' by next to nothing, and Bi's in Bi₂Se₃ by over half.", "The gradients are those of the magnetic state, whose order, uneven filling of the orbitals or slight distortion can give a site a gradient or an asymmetry that the structure's symmetry forbids. Where it makes a site's atoms differ, the largest is given. An NQR line leaves out the hyperfine field of that order, which would split it.", "The remaining notes are on the crystal's structure and ground state.", "In our tests on oxides, the gap in r²SCAN with a U missed measured ones by 0.5 eV on average, and was about as often too wide as too narrow.", "With spin–orbit coupling a gap in r²SCAN+U is usually too narrow, so it needn't be nearer the real one than the gap without.", "r²SCAN+U can choose the wrong magnetic order, or give one to a crystal that really has none."], "caution": "Some of these results are doubtful; see the notes after them.", "structure": {"cell": {"a": 5.352, "c": 13.627}, "sites": [["Bi", "3a", 0, 0, 0], ["Sc", "3a", 0, 0, 0.4844], ["Cr", "3a", 0, 0, 0.2731], ["Cr", "3a", 0, 0, 0.7761], ["O", "9b", 0.0139, 0.6294, 0.5331], ["O", "9b", 0.0201, 0.4318, 0.0361]], "relaxed_in": "r²SCAN+U (U = 1 eV on Cr)", "starting_structure": "a calculated one from the Alexandria database"}, "values": {"sites": {"Bi": {"Vzz_1e21_V_per_m2": 14.4, "asymmetry": 0.0, "Vzz_axis": "along c", "isotope": "209Bi", "quadrupole_coupling_size_MHz": 147, "highest_NQR_line_MHz": 24.6}, "Sc": {"Vzz_1e21_V_per_m2": 2.84, "asymmetry": 0.0, "isotope": "45Sc", "quadrupole_coupling_size_MHz": 15.1, "highest_NQR_line_MHz": 3.24}, "Cr1": {"Vzz_1e21_V_per_m2": 0.152, "asymmetry": 0.0, "isotope": "53Cr", "quadrupole_coupling_size_MHz": 0.551, "highest_NQR_line_MHz": 0.276}, "Cr2": {"Vzz_1e21_V_per_m2": 0.39, "asymmetry": 0.0, "isotope": "53Cr", "quadrupole_coupling_size_MHz": 1.41, "highest_NQR_line_MHz": 0.705}, "O1": {"Vzz_1e21_V_per_m2": -3.0, "asymmetry": 1.0, "isotope": "17O", "quadrupole_coupling_size_MHz": 1.86, "highest_NQR_line_MHz": 0.492}, "O2": {"Vzz_1e21_V_per_m2": 4.22, "asymmetry": 0.71, "isotope": "17O", "quadrupole_coupling_size_MHz": 2.61, "highest_NQR_line_MHz": 0.724}}}, "ground_state": {"method": "r²SCAN+U", "program": "dft", "energy_above_hull_meV_per_atom": 71, "magnetic_order": "antiferromagnetic"}, "notes_on_the_results": {"notes": ["By Löwdin's projections, Bi's p orbital along the axis of Vzz holds 0.52 electrons, and the two across it 0.53 each on average. These counts move charge from anions to cations, so they compare only between sites with like neighbours, and to about 0.03 electron. In our tests an imbalance of under 0.2 electron followed the gradient poorly.", "Where the asymmetry is near 1, Vzz's sign and axis say little."]}, "run_times": {"this_property": ["r²SCAN+U single point with electric field gradients (20 atoms, 196 k-points, spin-polarised, 800 eV cutoff): 41 s on 16 vCPUs (AMD EPYC).", "r²SCAN+U single point (20 atoms, 196 k-points, spin-polarised): 25 s on 16 vCPUs (AMD EPYC).", "Together these used 18 vCPU-minutes."]}}